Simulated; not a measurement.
{"formula": "Y8C3OS3", "space_group": "R-3m", "property": "electric field gradients and quadrupole couplings", "method": {"name": "r²SCAN", "program": "dft", "known_error": "In our tests on 74 crystals, 83 quadrupole couplings of various elements lay typically 10% from the measured ones, and within 25% four times in five, though small ones can be far off."}, "notes": ["The gradients are for atoms at rest. Vzz is the tensor's principal value of largest size. A coupling is the size of eQVzz/h, for the isotope's tabulated quadrupole moment Q (Stone, IAEA, INDC(NDS)-0833, 2021). A site's number counts its element's sites in the structure's order."], "caution": "Some of these results are doubtful; see the notes after them.", "structure": {"cell": {"a": 7.346, "c": 18.747}, "sites": [["Y", "6c", 0, 0, 0.238], ["Y", "18h", 0.1628, 0.8372, 0.0949], ["C", "9d", 0.5, 0, 0.5], ["O", "3b", 0, 0, 0.5], ["S", "9e", 0.5, 0, 0]], "relaxed_in": "r²SCAN", "starting_structure": "a calculated one from the Alexandria database"}, "values": {"sites": {"Y1": {"Vzz_1e21_V_per_m2": 0.8, "asymmetry": 0.0}, "Y2": {"Vzz_1e21_V_per_m2": 10.6, "asymmetry": 0.13}, "C": {"Vzz_1e21_V_per_m2": -0.42, "asymmetry": 0.7}, "O": {"Vzz_1e21_V_per_m2": -0.07, "asymmetry": 0.0, "Vzz_axis": "along c", "isotope": "17O", "quadrupole_coupling_size_MHz": 0.046, "highest_NQR_line_MHz": 0.014}, "S": {"Vzz_1e21_V_per_m2": -1.74, "asymmetry": 0.55, "isotope": "33S", "quadrupole_coupling_size_MHz": 2.91, "highest_NQR_line_MHz": 1.53}}}, "ground_state": {"method": "r²SCAN", "program": "dft", "energy_above_hull_meV_per_atom": 34, "magnetic_order": "none"}, "notes_on_the_results": {"notes": ["By Löwdin's projections, O's p orbital along the axis of Vzz holds 1.67 electrons, and the two across it 1.67 each on average. These counts move charge from anions to cations, so they compare only between sites with like neighbours, and to about 0.03 electron. In our tests an imbalance of under 0.2 electron followed the gradient poorly.", "At Y1, Y2, C and S, a coarser mesh of k-points may change the gradient by up to a quarter, or by 0.04 × 10²¹ V/m² where it is small."]}, "run_times": {"this_property": ["r²SCAN single point with electric field gradients, 2 runs (15 atoms): 7 s (7×7×7 k-mesh) and 11 s (9×9×9 k-mesh) on 16 vCPUs (AMD EPYC).", "r²SCAN single point (15 atoms, 7×7×7 k-mesh): 9 s on 16 vCPUs (AMD EPYC).", "Together these used 7.2 vCPU-minutes."]}}